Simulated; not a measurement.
{"formula": "CsK2Sc(PO4)2", "space_group": "P-3m1", "property": "band gap under pressure", "method": {"name": "r²SCAN, from cells of slightly less and more volume with the shape and atoms relaxed, at 0 K", "program": "dft", "known_error": "In our tests of r²SCAN on nine mostly stiff crystals without moments, the gap's dE/d ln V was on average 1.0 eV from the measured one and its dE/dP 7 meV per GPa, though a soft crystal's error per GPa can be many times that."}, "notes": ["The remaining notes are on the crystal's structure and ground state.", "The gap in r²SCAN is typically 20 to 30% too narrow, by our tests."], "values": {"gap_slope_with_pressure_meV_per_GPa": 24.2, "gap_slope_with_log_volume_eV": -1.52, "least_direct_gap_slope_with_log_volume_eV": -2.08, "hydrostatic_bulk_modulus_GPa": 62.9}, "structure": {"cell": {"a": 5.507, "c": 7.863}, "sites": [["Cs", "1a", 0, 0, 0], ["K", "2d", "1/3", "2/3", 0.2563], ["Sc", "1b", 0, 0, 0.5], ["P", "2d", "1/3", "2/3", 0.7201], ["O", "2d", "1/3", "2/3", 0.9125], ["O", "6i", 0.1807, 0.8193, 0.6519]], "relaxed_in": "r²SCAN", "starting_structure": "a measured one from the Crystallography Open Database"}, "ground_state": {"method": "r²SCAN", "program": "dft", "energy_above_hull_meV_per_atom": 0, "band_gap_eV": 4.76, "magnetic_order": "none"}, "notes_on_the_results": {"notes": ["With 2% less and more volume (steps of 0.02 in ln V), and the shape and atoms relaxed, the pressure changes by +1.32 and −1.19 GPa, which is a bulk modulus of 62.9 GPa. Each 1% of volume changes a by 0.14% and c by 0.71%.", "The r²SCAN gap changes by +29 meV when squeezed and by −32 meV when stretched, so dE/d ln V is −1.52 eV and dE/dP is 24.2 meV per GPa.", "The least direct gap changes by +41 meV when squeezed and by −43 meV when stretched, so its dE/d ln V is −2.08 eV and its dE/dP is 33.1 meV per GPa."]}, "run_times": {"this_property": ["r²SCAN relaxation in a fixed cell, 5 runs (14 atoms, 240 k-points): from 9 s (2 steps) to 19 s (6 steps) on 16 vCPUs (AMD EPYC), summing to 64 s.", "r²SCAN single point with band energies, 3 runs (14 atoms, bands at 30 k-points): from 12 s (75 k-points) to 12 s (48 k-points) on 4 vCPUs (AMD EPYC), summing to 36 s.", "Together these used 19 vCPU-minutes."]}}